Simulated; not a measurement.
{"formula": "Co2CrGa", "space_group": "Fm-3m", "property": "pair of antisites", "of": {"defect": "Co and Cr on each other's sites", "charge": 0}, "method": {"name": "r²SCAN supercell, relaxed in a fixed cell", "program": "dft", "known_error": "It wasn't checked against measurement; in our tests larger cells changed it by up to 0.52 eV, and may change it by more where the two atoms aren't neighbours or leave their sites."}, "notes": ["Two nearby atoms of unlike elements, from among Co, Cr and Ga, were exchanged in a ferromagnetic supercell of 64 atoms that repeats every 9.8 Å, and all atoms were relaxed in the fixed cell.", "The remaining notes are on the crystal's structure and ground state.", "r²SCAN puts the magnetic metals Cr, Fe and Co too low in energy beside many of their compounds, so one that has been made can seem unstable, most of all where that element is among its competing phases.", "r²SCAN can give a metal moments that are too large, or that the real one lacks, and can choose the wrong order."], "caution": "Some of these results are doubtful; see the notes after them.", "values": {"energy_to_exchange_two_nearby_atoms_eV": -0.05}, "structure": {"cell": {"a": 5.674}, "sites": [["Co", "8c", 0.25, 0.25, 0.25], ["Cr", "4a", 0, 0, 0], ["Ga", "4b", 0.5, 0.5, 0.5]], "relaxed_in": "r²SCAN", "starting_structure": "a measured one from the Crystallography Open Database"}, "ground_state": {"method": "r²SCAN", "program": "dft", "energy_above_hull_meV_per_atom": 35, "magnetic_order": "ferromagnetic"}, "notes_on_the_results": {"notes": ["The cheapest pair is Co–Cr (2.46 Å), whose exchange takes −0.05 eV. Since that is below zero, the crystal is lower with some atoms exchanged than in this order.", "The mean distance to the atoms that were nearest to each site goes from 2.46 to 2.51 Å with Cr on Co's site (3 Cr, 1 Co and 4 Ga) and from 2.46 to 2.42 Å with Co on Cr's site (1 Cr and 7 Co).", "The exchanged atoms' moments: Cr −2.6 μB, against +1.7 on its own site; Co +2.2 μB, against +0.9 on its own site. Each is counted in a sphere whose size follows the atom's shortest bond, so part of a change can come from that. It changes the crystal's net moment by −0.21 μB.", "A learned potential (PET-OMat) gave DFT its first guesses, and found no other low minimum by pushing the atoms around this pair, leaving aside any in which it goes back. Also relaxed: Cr–Ga (2.84 Å), 0.72 eV higher. That comparison is only on the relaxation's coarser k-points. A further pair was relaxed only with that potential, which puts Co–Ga (2.46 Å) higher, though it can misrank them.", "The remaining notes are on the crystal's structure and ground state.", "Its volume ends 7% smaller than in the measured structure from which it began, which is beyond the usual error."]}, "run_times": {"this_property": ["The learned potential PET-OMat, relaxations of a supercell with an antisite pair (64 atoms, 3 defect positions): 15 s on 16 vCPUs (Intel Xeon).", "r²SCAN relaxation in a fixed cell, 3 runs (64 atoms, 3×3×3 k-mesh, spin-polarised): from 47 s to 3.3 min (both of those: 4 steps) on 16 vCPUs, summing to 6.1 min.", "r²SCAN single point, 4 runs (64 atoms, spin-polarised): from 78 s (3×3×3 k-mesh) to 5.8 min (6×6×6 k-mesh) on 16 vCPUs (Intel Xeon), summing to 10 min.", "r²SCAN single point, 2 runs (4 atoms, spin-polarised): 6 s (432 k-points) and 15 s (3,456 k-points) on 4 vCPUs (Intel Xeon).", "Together these used 4.4 vCPU-hours.", "Its runs, timed or not, include those on the perfect crystal."]}}